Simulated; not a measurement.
{"formula": "Ba3Sc2NpO9", "space_group": "P-3m1", "property": "relaxed structure and formation energy", "method": {"name": "r²SCAN", "program": "dft", "known_error": "On compounds of Pa to Cm in our tests, with or without rVV10, it missed over 50 measured formation enthalpies by 0.07 to 0.08 eV per atom and 147 volumes by 2.2% on average."}, "notes": ["A learned potential took the relaxation's first steps, and DFT finished it. No distortion of lower symmetry was looked for, except any that an order of spins or orbitals brings, so the crystal may be unstable against one.", "The values with spin–orbit coupling rest on a further run, with no atom moved and the spins started along c. All the others leave it out. With Pa to Cm we haven't tested the coupling's effect on the formation energy against measurement, and it can differ much between functionals and between programs.", "The hull is built from a list of measured and predicted phases of these elements, in the same method. Most of those were relaxed by a learned potential and then loosely by DFT, which in a few left the potential's cell as it was.", "In our tests the cohesive energies of 22 transition metals missed by 0.4 eV per atom on average, and a compound carries its elements' errors in proportion.", "In our tests the cohesive energies of Th to Cm missed by up to 1 eV per atom.", "A label such as Ba1 counts that element's sites, in the structure's order.", "The formation energy is relative to bcc Ba, hcp Sc (ferromagnetic in r²SCAN, unlike the real metal; the moments lower that metal by about 40 meV per Sc atom), α-Np and O₂ molecules.", "Our list of phases has no other structure of this formula, so none was compared.", "A partly filled 5f shell has several states in r²SCAN, and a calculation can end in one that is up to 0.1 eV per atom above the lowest, with another gap and another ranking of the magnetic orders.", "The moments on neptunium are the spins alone, without the orbital moment, which opposes the spin and is usually as large or larger. The real moments on neptunium, and their order, may be quite different, or they may vanish.", "Neptunium has no stable isotope, so this crystal is radioactive.", "With spin–orbit coupling a gap in r²SCAN is usually too narrow, so it needn't be nearer the real one than the gap without.", "r²SCAN can choose the wrong magnetic order, or give one to a crystal that really has none."], "caution": "Some of these results are doubtful; see the notes after them.", "structure": {"cell": {"a": 5.929, "c": 7.306}, "sites": [["Ba", "1a", 0, 0, 0], ["Ba", "2d", "1/3", "2/3", 0.3177], ["Sc", "2d", "1/3", "2/3", 0.8489], ["Np", "1b", 0, 0, 0.5], ["O", "3e", 0.5, 0, 0], ["O", "6i", 0.1641, 0.8359, 0.6629]], "relaxed_in": "r²SCAN", "before_relaxation": {"source": "a calculated one from the Alexandria database", "space_group": "P-3m1", "cell": {"a": 5.986, "c": 7.377}, "sites": [["Ba", "1a", 0, 0, 0], ["Ba", "2d", "1/3", "2/3", 0.319], ["Sc", "2d", "1/3", "2/3", 0.8498], ["Np", "1b", 0, 0, 0.5], ["O", "3e", 0.5, 0, 0], ["O", "6i", 0.1637, 0.8363, 0.6627]]}}, "values": {"formation_energy_eV_per_atom": -3.477, "energy_above_hull_meV_per_atom": 0, "cohesive_energy_eV_per_atom": 6.42, "band_gap_eV": 2.3, "gap_is_direct": false, "least_direct_gap_eV": 2.31, "density_g_per_cm3": 6.59, "volume_Å3_per_atom": 14.83, "magnetic_order": "ferromagnetic", "kind_of_order_is_decided_in_this_method": false, "net_moment_μB_per_formula_unit": 1.0, "formation_energy_with_spin_orbit_eV_per_atom": -3.498, "band_gap_with_spin_orbit_eV": 1.93, "dimensions_of_bonding": 3, "is_polar": false, "nearest_neighbours_Å": {"Sc–O": 2.04, "Np–O": 2.06, "Ba–O": 2.88}, "neighbours": {"Ba1": "12 O (6 at 2.96 and 6 at 2.98 Å) [BaO₁₂ cuboctahedron]", "Ba2": "12 O (3 at 2.88, 6 at 2.97 and 3 at 3.06 Å) [BaO₁₂ cuboctahedron]", "Sc": "6 O (3 at 2.04 and 3 at 2.21 Å) [ScO₆ octahedron, angles 86 to 93°]", "Np": "6 O at 2.06 Å [NpO₆ octahedron]", "O1": "2 Sc at 2.04 Å (180° apart) and 4 Ba (2 at 2.88 and 2 at 2.96 Å)", "O2": "1 Np at 2.06 Å, 1 Sc at 2.21 Å and 4 Ba (2 at 2.97, 1 at 2.98 and 1 at 3.06 Å)"}, "shortest_distances_of_other_pairs_Å": {"Ba–Sc": 3.43, "Ba–Np": 3.65}, "lowest_mixture_of_other_formulas": [{"formula": "Ba3NpO6", "space_group": "P2_1/c", "share_of_atoms": 0.667, "formation_energy_eV_per_atom": -3.199, "structure_is_from": "our own calculations"}, {"formula": "Sc2O3", "space_group": "Ia-3", "share_of_atoms": 0.333, "formation_energy_eV_per_atom": -3.857, "structure_is_from": "the Materials Project"}], "energy_above_that_mixture_meV_per_atom": -59}, "notes_on_the_results": {"notes": ["Another state ties with parallel spins, which are shown by convention.", "The lowest orders that were compared lie within 1 meV per magnetic atom of each other, so in this method the crystal would order only below about 10 K, if at all, unless other pairs of spins couple more strongly.", "Through its 12 O, Ba1 shares faces with 6 Ba, 6 Sc and 2 Np, and corners with 12 Ba. Through its 12 O, Ba2 shares faces with 6 Ba, 5 Sc and 3 Np, and corners with 12 Ba. Through its 6 O, Sc shares faces with 8 Ba, and corners with 3 Sc (Sc–O–Sc 180°) and 3 Np. Through its 6 O, Np shares faces with 8 Ba, and corners with 6 Sc.", "The relaxed crystal is itself among the listed phases, one from Alexandria.", "The magnetic order is undecided, since the lowest states are too close to rank with confidence.", "The band gap is indirect, from K to A. Both edges of the gap belong to the majority spin. The least direct gap within one spin lies at M. r²SCAN puts the filled 5f levels of neptunium too high and the empty ones too low, so the real gap may be much wider than r²SCAN's, as it was by 1.5 to 2 eV in our tests of three dioxides."]}, "run_times": {"relaxation_and_ground_state": ["The learned potential PET-OMat, first guess at the structure, which DFT may not use (15 atoms): 8 s on 4 vCPUs (AMD EPYC).", "r²SCAN single point, 4 runs: from 14 s (15 atoms, 4×4×4 k-mesh, light settings) to 39 s (15 atoms, 4×4×4 k-mesh, spin-polarised) on 4 vCPUs (Intel Xeon), summing to 1.9 min.", "r²SCAN single point, 9 runs (spin-polarised): from 14 s to 49 s (both of those: 30 atoms, 32 k-points, light settings) on 16 vCPUs, summing to 4.4 min.", "r²SCAN relaxation (15 atoms, 4×4×4 k-mesh, spin-polarised, 5 steps): 37 s on 16 vCPUs (Intel Xeon).", "r²SCAN single point with band energies, 2 runs (15 atoms, 288 k-points, spin-polarised): 25 s (bands at 13 k-points) and 43 s (bands at 39 k-points) on 16 vCPUs (Intel Xeon).", "r²SCAN single point with band energies (15 atoms, 36 k-points, bands at 11 k-points, spin-polarised): 26 s on 4 vCPUs (Intel Xeon).", "r²SCAN+SOC single point with band energies, 2 runs (15 atoms, 36 k-points): 46 s (bands at 11 k-points) and 5.5 min (with a search for the band edges over many further k-points) on 16 vCPUs (Intel Xeon).", "Together these used 3.5 vCPU-hours."]}}